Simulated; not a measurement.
{"formula": "Ba3MgSn2", "space_group": "Ibam", "property": "relaxed structure and formation energy", "method": {"name": "r²SCAN", "program": "dft", "known_error": "On alloys and other crystals with few anions or none in our tests, it missed measured formation enthalpies by 0.05 eV per atom and volumes by 1.5% on average. Its competing phases and elements may have used any of our builds. Put on one zero, their energies agreed within 0.13 meV per atom in nine of ten, but about one magnetic run in fifty ended in another state."}, "notes": ["A learned potential took the relaxation's first steps, and DFT finished it. No distortion of lower symmetry was looked for, except any that an order of spins or orbitals brings, so the crystal may be unstable against one.", "The values with spin–orbit coupling rest on a further run, with no atom moved. All the others leave it out.", "The hull is built from a list of measured and predicted phases of these elements, in the same method. Most of those were relaxed by a learned potential and then loosely by DFT, which in a few left the potential's cell as it was.", "A label such as Ba1 counts that element's sites, in the structure's order.", "The formation energy is relative to bcc Ba, hcp Mg and grey Sn.", "Our list of phases has no other structure of this formula, so none was compared."], "caution": "Some of these results are doubtful; see the notes after them.", "structure": {"cell": {"a": 8.237, "b": 16.09, "c": 7.333}, "sites": [["Ba", "4a", 0, 0, 0.25], ["Ba", "8j", 0.1884, 0.3229, 0], ["Mg", "4b", 0.5, 0, 0.25], ["Sn", "8j", 0.2116, 0.6091, 0]], "relaxed_in": "r²SCAN", "before_relaxation": {"source": "a calculated one from the Alexandria database", "space_group": "Ibam", "cell": {"a": 8.254, "b": 16.139, "c": 7.381}, "sites": [["Ba", "4a", 0, 0, 0.25], ["Ba", "8j", 0.1878, 0.3231, 0], ["Mg", "4b", 0.5, 0, 0.25], ["Sn", "8j", 0.2124, 0.6096, 0]]}}, "values": {"formation_energy_eV_per_atom": -0.652, "energy_above_hull_meV_per_atom": 82, "cohesive_energy_eV_per_atom": 3.04, "band_gap_eV": 0.4, "gap_is_direct": true, "least_direct_gap_eV": 0.4, "density_g_per_cm3": 4.6, "volume_Å3_per_atom": 40.5, "magnetic_order": "none", "formation_energy_with_spin_orbit_eV_per_atom": -0.654, "band_gap_with_spin_orbit_eV": 0.39, "least_direct_gap_with_spin_orbit_eV": 0.39, "dimensions_of_bonding": 3, "is_polar": false, "nearest_neighbours_Å": {"Mg–Sn": 3.08, "Ba–Sn": 3.47}, "neighbours": {"Ba1": "4 Sn at 3.48 Å, 6 Ba (2 at 3.67 and 4 at 4.25 Å) and 2 Mg at 4.12 Å", "Ba2": "4 Sn (1 at 3.47, 1 at 3.54 and 2 at 3.83 Å), 2 Mg at 3.73 Å and 4 Ba (2 at 4.25 and 2 at 4.47 Å)", "Mg": "4 Sn at 3.08 Å, 2 Mg at 3.67 Å and 4 Ba at 3.73 Å", "Sn": "2 Mg at 3.08 Å (73° apart) and 6 Ba at 3.47 to 3.83 Å"}, "lowest_mixture_of_other_formulas": [{"formula": "Ba2Sn", "space_group": "Pnma", "share_of_atoms": 0.5, "formation_energy_eV_per_atom": -0.769, "structure_is_from": "the Materials Project"}, {"formula": "BaMgSn", "space_group": "P4/nmm", "share_of_atoms": 0.5, "formation_energy_eV_per_atom": -0.699}], "energy_above_that_mixture_meV_per_atom": 82}, "notes_on_the_results": {"notes": ["With a gap as narrow as this crystal's, r²SCAN can put the wrong valley lowest, as it does in Ge.", "No moments survive from a start with parallel spins.", "The band gap is direct, at Γ.", "In r²SCAN, a gap as narrow as this crystal's is often half the real one, or less."]}, "run_times": {"relaxation_and_ground_state": ["The learned potential PET-MAD, first guess at the structure, which DFT may not use (12 atoms): 13 s on 4 vCPUs (AMD EPYC).", "r²SCAN single point, 4 runs (12 atoms): from 10 s (32 k-points, light settings) to 21 s (32 k-points, spin-polarised, light settings) on 4 vCPUs (AMD EPYC), summing to 60 s.", "r²SCAN relaxation, 2 runs (12 atoms): 10 s (75 k-points, 2 steps) and 12 s (48 k-points, 7 steps) on 16 vCPUs (AMD EPYC).", "r²SCAN single point with band energies (12 atoms, 48 k-points, bands at 62 k-points): 12 s on 16 vCPUs (AMD EPYC).", "r²SCAN single point with band energies (12 atoms, 48 k-points, bands at 4 k-points): 16 s on 4 vCPUs (AMD EPYC).", "r²SCAN+SOC single point with band energies (12 atoms, 32 k-points, bands at 10 k-points): 15 s on 16 vCPUs (AMD EPYC).", "Together these used 19 vCPU-minutes."]}}